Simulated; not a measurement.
{"formula": "Bi2MgO5", "space_group": "Pbca", "property": "point defect", "of": {"defect": "F on O's site", "site": ["O", "8c", 0.3197, 0.1699, 0.2714]}, "method": {"name": "r²SCAN supercell at one k-point, searched from several starting structures in PBEsol, relaxed in VASP, given its energies by single points in our DFT code, corrected for its size, and set against HSE06's band edges", "program": "VASP 6.6.1 for the supercells' structures, with our DFT code for their energies, our DFT code for the band edges and the permittivity, and pydefect 0.10.1 for the correction", "known_error": "Twenty donors' levels were 0.15 eV from measured ones on average, but the seven deeper than 0.1 eV were 0.4 off and the worst 1.4; formation energies were 0.5 eV off for Schottky and Frenkel pairs, nearly all in halides, and a like calculation of neutral oxygen vacancies was 0.8 eV off. All those tests but the oxygen vacancies' had VASP's energies for the supercells, and not our DFT code's. The cells weren't relaxed again in our DFT code, which would usually change the energies only slightly."}, "notes": ["Only the nearest neighbours are listed, so longer bonds may be left out."], "caution": "Some of these results are doubtful; see the notes after them.", "structure": {"cell": {"a": 5.506, "b": 16.031, "c": 10.122}, "sites": [["Bi", "8c", 0.1134, 0.2478, 0.137], ["Bi", "8c", 0.1042, 0.0648, 0.8834], ["Mg", "8c", -0.053, 0.5987, 0.1438], ["O", "8c", 0.0262, 0.6797, 0.6889], ["O", "8c", 0.1049, 0.5119, 0.7694], ["O", "8c", 0.1806, 0.6353, 0.0058], ["O", "8c", 0.1871, 0.5512, 0.4811], ["O", "8c", 0.3197, 0.1699, 0.2714]], "relaxed_in": "r²SCAN", "starting_structure": "a calculated one from the Materials Project"}, "values": {"host_band_gap_eV": 1.66, "stable_charges": [1, 0], "further_charges_may_be_stable": true, "transition_levels": [{"charges": "+1/0", "above_valence_band_eV": 1.65, "below_conduction_band_eV": 0.02, "kind": "shallow donor"}], "formation_energy_with_fermi_level_at_valence_band_top_eV": {"+1": -0.56, "0": 1.08}, "formation_energy_with_fermi_level_in_mid_gap_eV": 0.27, "growth_for_these_energies": {"chemical_potentials_from_elements_at_0_K_eV": {"F": -2.79, "O": -0.04}, "in_equilibrium_with": ["the phases into which the crystal would decompose, in its place", "solid Bi₄O₇ from the Materials Project", "solid BiO₂ from the Materials Project", "solid Bi₂Mg₄O₉ from Alexandria", "solid MgF₂ from the Materials Project"]}}, "ground_state": {"method": "r²SCAN", "program": "our DFT code", "energy_above_hull_meV_per_atom": 34, "magnetic_order": "none"}, "notes_on_the_results": {"notes": ["Charges from +1 to −1 were calculated, in a supercell of 128 atoms whose images lie 11.0 Å apart. There, at one mean-value k-point, away from Γ, VASP relaxed twelve defect structures with PBEsol, and then, with r²SCAN, the best at each charge that the defect held. A relaxation stops, often at its first step in the second functional, once it is predicted to gain under 4 meV more in the first or 8 meV in the second, and that gain is counted. One that runs out of steps may have up to 50 meV left. The size correction (after Kumagai and Oba) uses a static permittivity of 16 to 22 by axis. Of three sites it is on the one that is lowest at a charge of +1, by 0.02 and 0.14 eV in PBEsol. Its other charges were started only there, and on another site its levels may differ. Of the five sites that O has, only three were calculated.", "Aligned by the mean electrostatic potential, HSE06's valence-band top lies 0.56 eV below r²SCAN's, and its conduction-band bottom 0.17 eV above r²SCAN's, whose gap is 0.93 eV with the supercell's settings. These values leave out spin–orbit coupling, which hardly changes the ground state's gap. Unless it is said below, a deep level stays put while those edges move, so its depth changes by that edge's shift.", "The formation energies and levels are from single points in our DFT code with r²SCAN, at the same k-point, on the structures that VASP relaxed: the perfect cell's and the defect's at a charge of +1. The elements' energies are our DFT code's too, as the chemical potentials are. The structures, the spins, the orbitals that decide which states count and the band masses are VASP's. So are r²SCAN's own gap and band edges above.", "The level (+1/0) is shallow: no deeper state of its electron was found by a search that began in PBEsol, and a hydrogen-like model with a calculated band mass of 0.44 free-electron masses binds it by roughly 0.018 eV.", "At a charge of +1, it has 2 Mg at 2.04 to 2.17 Å and 2 Bi at 2.47 Å, where O had 2 Mg at 2.05 to 2.15 Å and 2 Bi at 2.17 to 2.24 Å.", "By these energies the crystal can't form from O₂ at 1000 K and 1 bar (−1.10 eV for O), so, of the growths that its competing phases allow, the one that needs the least of that gas is taken, whether or not it is the best. These energies put the crystal 34 meV per atom above its competing phases of other formulas, so it is taken as level with them, which narrows the chemical potentials' range or fixes them.", "At a charge of −1 the extra electrons spread widely from each of the search's usual starting structures that settled in PBEsol, whose conduction band lies too low. So four distorted starting structures were relaxed again at a k-point where that band lies 0.28 eV higher. None gave a settled structure with those electrons localised in the gap. A DX centre isn't ruled out.", "With the Fermi level less than 0.56 eV above the valence-band top its energy is below zero, so it would form until it had pushed the Fermi level back.", "The remaining notes are on the crystal's structure and ground state.", "The crystal's relaxation moved far from the starting structure.", "At its size, the gap in r²SCAN is typically 20 to 40% too narrow, by our tests, and can be under half the real one."]}, "run_times": {"this_property": ["Our DFT code, r²SCAN single point (64 atoms, 12 k-points): 30 s on 4 vCPUs (Intel Xeon Platinum 8488C).", "Our DFT code, HSE06 single point with band energies (64 atoms, 8 k-points, bands at 1 k-point): 5.0 min on 32 vCPUs (AMD EPYC).", "Our DFT code, r²SCAN single point with band energies (64 atoms, 30 k-points, bands at 4 k-points): 49 s on 4 vCPUs (Intel Xeon 6975P-C).", "Our DFT code, r²SCAN DFPT Γ-point phonons, permittivity and Born charges with their ground state (64 atoms, 30 k-points, further k-points of its own for the field's response): 24 min on 16 vCPUs (AMD EPYC).", "pydefect, finite-size charge corrections, 14 runs: 2 to 15 s each on 4 vCPUs, summing to 49 s.", "Our DFT code, r²SCAN single point, 2 runs (128 atoms, 1 k-point): 90 s and 95 s (charged cell) on 4 vCPUs (Intel Xeon).", "Its runs, timed or not, include those on the perfect crystal, and any on an element, but not those behind its hull of competing phases."]}}